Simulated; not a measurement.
{"formula": "Zr4Ru7Si6", "space_group": "Im-3m", "property": "orbital make-up of the electronic states", "method": {"name": "r²SCAN, with Löwdin's projections of the states", "program": "our DFT code", "known_error": "In our tests on 61 crystals, our DFT code and VASP agreed within 0.05 eV on a centre and 1 point on a share nine times in ten, but another choice of orbitals often changes a share by 10 to 60% of itself, and typically moves a centre by 0.1 eV, or by 0.3 for an early metal's d and 0.7 for a metal's p."}, "notes": ["Our DFT code projects the states on free atoms' orbitals, made orthogonal by Löwdin's method, and our own script averages over energy, so counts and shares are approximate.", "A shell's centre is the mean energy of the middle 80% of its filled states, over all its element's atoms, and its marks are the means around their 10% and 90% points. Its count includes its share of the bonds, so a formally empty shell has one too.", "Energies are from the Fermi level, and states are counted down to −12 eV, or −17 for Zr 4d and Si 3p. A shell may have gaps between its marks, so its centre is a mean and needn't be a level. Weight in a distant band can pull a mark far out, and the centre too.", "Densities of states are of both spins, and are converged to about 5%, except beside narrow peaks and in dips. Those at the Fermi level are averaged over about 0.1 eV, so beside a steep edge they take in its tail.", "The rest of the states lies in shells that aren't named, such as most elements' outer s, or in no orbital, as between the atoms. Most metals' empty p shells aren't projected on, so their neighbours' counts and shares take in part of that weight."], "structure": {"cell": {"a": 8.027}, "sites": [["Zr", "8c", 0.25, 0.25, 0.25], ["Ru", "2a", 0, 0, 0], ["Ru", "12d", 0.25, 0, 0.5], ["Si", "12e", 0.3131, 0, 0]], "relaxed_in": "r²SCAN", "starting_structure": "a calculated one from the Alexandria database"}, "values": {"filled_shells": {"Zr 4d": {"electrons_per_atom": 2.9, "centre_eV": -2.93, "lower_mark_eV": -6.4, "upper_mark_eV": -0.7}, "Ru 4d": {"electrons_per_atom": 7.4, "centre_eV": -2.74, "lower_mark_eV": -5.3, "upper_mark_eV": -0.8}, "Si 3p": {"electrons_per_atom": 2.8, "centre_eV": -3.55, "lower_mark_eV": -6.0, "upper_mark_eV": -0.9}}, "states_at_the_fermi_level_per_eV_per_atom": 0.51, "mean_states_per_eV_per_atom_in_ranges_from_the_fermi_level": {"−1.5 to 0 eV": 0.73, "−0.3 to 0 eV": 0.43, "0 to 0.3 eV": 0.81, "0 to 1.5 eV": 0.37}, "shares_at_the_fermi_level_percent": {"Ru 4d": 55, "Zr 4d": 18, "Si 3p": 17, "the rest": 10}, "states_at_the_fermi_level_per_eV_per_atom_of_its_element": {"Zr 4d": 0.39, "Ru 4d": 0.67, "Si 3p": 0.25}}, "ground_state": {"method": "r²SCAN", "program": "our DFT code", "energy_above_hull_meV_per_atom": 46, "magnetic_order": "none"}, "notes_on_the_results": {"notes": ["Within 1.5 eV of the Fermi level the density of states, per eV and atom and averaged over about 0.1 eV, is highest (0.97) at −1.10 eV. Within 1.5 eV of the Fermi level it is lowest (0.041) at +0.65 eV."]}, "run_times": {"this_property": ["Our DFT code, r²SCAN single point with density of states (17 atoms, 6×6×6 k-mesh, 12×12×12 k-mesh for the density of states): 15 s on 16 vCPUs (AMD EPYC)."]}}